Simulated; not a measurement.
{"series": "Al(C2H5)2(Cp)* (Cp is cyclopentadienyl, C5H5), on the clean faces of conductors", "what_changes": "the face", "about": "These values are gathered from the members' own records, and the series may have further members that aren't given here. A pair of members is compared in the methods that have both. The methods disagree on it if two put it in opposite orders, each by more than any stated margin, and it's otherwise too close to tell if one is within that margin. Signs are counted likewise. A percentage is null where the mean size is within the margin. Agreement between methods doesn't show that they're right.", "quantities": [{"quantity": "the energy of Al(C2H5)2Cp(g) → Al(C2H5)2(Cp)*, in eV", "methods_and_checks": ["Plane-wave PAW DFT. rev-vdW-DF2 made the structures and vibrations, from starts that learned potentials proposed, and r²SCAN+rVV10, optB88-vdW and RPBE are single points on those structures. optB88-vdW is close kin to rev-vdW-DF2, so their agreement shows little, and RPBE has no dispersion, so it binds large fragments too weakly. A star marks what is adsorbed. Each fragment is alone in its cell on a clean face, where a film that grows is crowded and rough. Energies are electronic, with no zero-point energy unless they say so. Against 9 binding energies of H, O and small molecules on Ru, Rh and Ir, derived from measurements, the mean absolute error was 0.33 eV (29% of the mean size) in rev-vdW-DF2, 0.49 (43%) in r²SCAN+rVV10, 0.33 (29%) in optB88-vdW and 0.29 (25%) in RPBE. In rev-vdW-DF2, all of them were too strong. RPBE's error is mostly that of NH₃ and two alkanes, which it binds too weakly or not at all. In rev-vdW-DF2, 7 differences between them of over 0.2 eV (0.61 on average) were 25% off, and 100% had the right sign. So rev-vdW-DF2 missed our pass mark (0.2 eV and 25%, with differences under 50% off and 85% right in sign). Trends between faces are barely tested. No measured case had a halogen, a precursor or a large ligand, or was on Mo or a compound. In all 26 whole reactions that were checked against tabulated enthalpies (of metal halides, carbonyls and RuO₄), all four methods put the way from the gaseous precursor to the film too far uphill, by a mean 1.6 to 1.9 eV a molecule (47% to 57% of the mean size). Their spread doesn't show this error, and how it's shared among the steps is unknown."], "members": [{"member": "Al₃Sc(111)", "note": "It has a ring that lies on the slab, and holds its Al by only one carbon, so it's well on the way to splitting.", "rev-vdW-DF2": -1.58, "r²SCAN+rVV10": -1.68, "optB88-vdW": -1.53, "RPBE": 0.4}, {"member": "Al₃Ta(110)", "note": "In DFT 3 of its 5 starts didn't stay whole, and the lowest of those became Al(C2H5)(Cp)* + C2H5*, so this minimum may be a high and short-lived one, whose energy is no guide to how strongly the face binds it.", "rev-vdW-DF2": -1.53, "r²SCAN+rVV10": -1.67, "optB88-vdW": -1.48, "RPBE": 0.17}, {"member": "Al₃Ti(110)", "rev-vdW-DF2": -1.11, "r²SCAN+rVV10": -1.12, "optB88-vdW": -1.11, "RPBE": 0.31}, {"member": "CoAl(110)", "note": "It has a ring that lies on the slab, and holds its Al by only one carbon, so it's well on the way to splitting.", "rev-vdW-DF2": -3.08, "r²SCAN+rVV10": -3.6, "optB88-vdW": -2.81, "RPBE": -0.88}, {"member": "D0₂₃-ZrAl₃(110)", "note": "In DFT 1 of its 4 starts didn't stay whole, and the lowest of those became Al(C2H5)(Cp)* + C2H5*, so this minimum may be a high and short-lived one, whose energy is no guide to how strongly the face binds it.", "rev-vdW-DF2": -1.45, "r²SCAN+rVV10": -1.55, "optB88-vdW": -1.41, "RPBE": 0.16}, {"member": "IrAl(110)", "note": "It has a ring that lies on the slab, and holds its Al by only one carbon, so it's well on the way to splitting.", "rev-vdW-DF2": -3.3, "r²SCAN+rVV10": -3.89, "optB88-vdW": -3.0, "RPBE": -1.17}, {"member": "NiAl(100)", "note": "It has a ring that lies on the slab, and holds its Al by only one carbon, so it's well on the way to splitting.", "rev-vdW-DF2": -2.9, "r²SCAN+rVV10": -3.04, "optB88-vdW": -2.99, "RPBE": -1.11}, {"member": "NiAl(110)", "note": "It has a ring that lies on the slab, and holds its Al by only one carbon, so it's well on the way to splitting. In DFT 1 of its 4 starts didn't stay whole, and the lowest of those became Al(C2H5)2* + (Cp)*, so this minimum may be a high and short-lived one, whose energy is no guide to how strongly the face binds it.", "rev-vdW-DF2": -1.36, "r²SCAN+rVV10": -1.72, "optB88-vdW": -1.21, "RPBE": 0.54}, {"member": "Ni₂Al₃(10-11)", "note": "It has a ring that lies on the slab, and holds its Al by only one carbon, so it's well on the way to splitting. In DFT 1 of its 4 starts didn't stay whole, and the lowest of those became Al(C2H5)2* + (Cp)*, so this minimum may be a high and short-lived one, whose energy is no guide to how strongly the face binds it.", "rev-vdW-DF2": -2.05, "r²SCAN+rVV10": -2.14, "optB88-vdW": -2.1, "RPBE": -0.53}, {"member": "RhAl(110)", "note": "It has a ring that lies on the slab, and holds its Al by only one carbon, so it's well on the way to splitting.", "rev-vdW-DF2": -2.58, "r²SCAN+rVV10": -3.01, "optB88-vdW": -2.34, "RPBE": -0.46}, {"member": "RuAl(100)", "note": "It has a ring that lies on the slab, and holds its Al by only one carbon, so it's well on the way to splitting.", "rev-vdW-DF2": -1.81, "r²SCAN+rVV10": -1.77, "optB88-vdW": -1.86, "RPBE": -0.21}, {"member": "RuAl(110)", "note": "It has a ring that lies on the slab, and holds its Al by only one carbon, so it's well on the way to splitting.", "rev-vdW-DF2": -3.23, "r²SCAN+rVV10": -3.6, "optB88-vdW": -3.01, "RPBE": -0.87}, {"member": "γ-TiAl(110)", "note": "In DFT 2 of its 4 starts didn't stay whole, and the lowest of those became Al(C2H5)* + (Cp)* + C2H5*, so this minimum may be a high and short-lived one, whose energy is no guide to how strongly the face binds it.", "rev-vdW-DF2": -1.2, "r²SCAN+rVV10": -1.31, "optB88-vdW": -1.19, "RPBE": 0.27}, {"member": "η₂-CuAl(001)", "note": "It has a ring that lies on the slab, and holds its Al by only one carbon, so it's well on the way to splitting.", "rev-vdW-DF2": -1.62, "r²SCAN+rVV10": -1.68, "optB88-vdW": -1.75, "RPBE": 0.14}, {"member": "θ-CuAl₂(001)", "note": "It has a ring that lies on the slab, and holds its Al by only one carbon, so it's well on the way to splitting.", "rev-vdW-DF2": -1.16, "r²SCAN+rVV10": -1.34, "optB88-vdW": -1.15, "RPBE": 0.55}, {"member": "θ-CuAl₂(101)", "rev-vdW-DF2": -1.35, "r²SCAN+rVV10": -1.56, "optB88-vdW": -1.44, "RPBE": 0.06}], "agreement": {"margin": 0.05, "all methods but RPBE": {"on_each_member's_sign": {"agree": 16, "disagree": 0}, "on_each_pair's_order": {"agree": 100, "disagree": 3, "too_close_to_tell": 17}}, "all methods": {"on_each_member's_sign": {"agree": 7, "disagree": 9}, "on_each_pair's_order": {"agree": 89, "disagree": 15, "too_close_to_tell": 16}}, "r²SCAN+rVV10 against rev-vdW-DF2": {"on_each_member's_sign": {"agree": 16, "disagree": 0}, "on_each_pair's_order": {"agree": 106, "disagree": 1, "too_close_to_tell": 13}, "mean_difference": -0.211, "mean_absolute_difference_as_percent_of_the_mean_size": 11.0, "mean_absolute_difference_in_changes_between_members_as_percent_of_their_mean_size": 23.6}, "optB88-vdW against rev-vdW-DF2": {"on_each_member's_sign": {"agree": 16, "disagree": 0}, "on_each_pair's_order": {"agree": 108, "disagree": 1, "too_close_to_tell": 11}, "mean_difference": 0.0581, "mean_absolute_difference_as_percent_of_the_mean_size": 5.6, "mean_absolute_difference_in_changes_between_members_as_percent_of_their_mean_size": 17.8}, "RPBE against rev-vdW-DF2": {"on_each_member's_sign": {"agree": 7, "disagree": 9}, "on_each_pair's_order": {"agree": 97, "disagree": 12, "too_close_to_tell": 11}, "mean_difference": 1.79, "mean_absolute_difference_as_percent_of_the_mean_size": 91.6, "mean_absolute_difference_in_changes_between_members_as_percent_of_their_mean_size": 38.8}}}]}